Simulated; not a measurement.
{"formula": "RbSbH2Cl8", "space_group": "P-1", "property": "band gap", "method": {"name": "HSE06, without phonons or spin–orbit coupling, but for the values that name the coupling", "program": "dft", "known_error": "In our tests on 31 oxides and halides of Zn, Cd, Ga, In, Ge, Sn or Sb, HSE06's gap was nearly always narrower than the measured one, by 0.55 eV on average."}, "notes": ["The change that spin–orbit coupling makes to the gap is from HSE06 made self-consistent with it.", "Coordinates of k are in the reciprocal axes of the conventional cell."], "caution": "The crystal's structure or ground state is in some doubt; see the notes after the results.", "values": {"band_gap_eV": 3.39, "gap_type": "indirect", "valence_top_at": "zone-boundary point k = (0, 0.5, 0)", "conduction_bottom_at": "Γ", "least_direct_gap_eV": 3.59, "least_direct_gap_at": "Γ", "band_gap_with_spin_orbit_eV": 3.39, "least_direct_gap_with_spin_orbit_eV": 3.58}, "structure": {"cell": {"a": 6.144, "b": 6.212, "c": 8.971, "alpha": 76.86, "beta": 77.47, "gamma": 77.49}, "sites": [["Rb", "1a", 0, 0, 0], ["Sb", "1b", 0, 0, 0.5], ["H", "2i", 0.4727, 0.7058, 0.2685], ["Cl", "2i", 0.1711, 0.2101, 0.26], ["Cl", "2i", 0.0816, 0.2495, 0.6389], ["Cl", "2i", 0.3557, 0.7621, 0.5244], ["Cl", "2i", 0.5316, 0.6918, 0.1221]], "relaxed_in": "r²SCAN+rVV10", "starting_structure": "a calculated one from the Alexandria database"}, "ground_state": {"method": "r²SCAN+rVV10", "program": "dft", "energy_above_hull_meV_per_atom": 32, "band_gap_eV": 2.48, "band_gap_with_spin_orbit_eV": 2.48, "magnetic_order": "none"}, "notes_on_the_results": {"notes": ["The remaining notes are on the crystal's structure and ground state.", "The crystal's relaxation moved far from the starting structure."]}, "run_times": {"this_property": ["HSE06 single point with band energies, 2 runs (12 atoms): 6 s (18 k-points, bands at 1 k-point) and 23 s (32 k-points, bands at 5 k-points) on 16 vCPUs.", "HSE06+SOC single point with band energies (12 atoms, 18 k-points, bands at 1 k-point): 34 s on 16 vCPUs (AMD EPYC).", "Together these used 17 vCPU-minutes."]}}